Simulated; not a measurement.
{"formula": "Sn3Se2Cl2", "space_group": "C2/m", "property": "Bader charges", "method": {"name": "r²SCAN+rVV10, with Bader's analysis of the density", "program": "our DFT code", "known_error": "In our tests on over 100 crystals, our DFT code's and VASP's mean charges of an element differed by 0.01 e in the median, and by about 0.3 e at most, in perchlorates, where our DFT code's match a calculation with all the electrons."}, "notes": ["Sites are numbered by element in the order of the structure's list, and are given only where an element's atoms differ by 0.05 e or more.", "A Bader charge is not an oxidation state: in a salt it's usually smaller, and in an alloy it also counts how the atoms share the space.", "Our own script averages the atoms' charges, and gives any maximum of the density on a bond between two like atoms of a non-metal or metalloid to those atoms.", "The values leave out spin–orbit coupling."], "caution": "The crystal's structure or ground state is in some doubt; see the notes after the results.", "values": {"mean_charges_e": {"Sn": 1.02, "Se": -0.83, "Cl": -0.71}, "charges_of_unlike_sites_e": {"Sn1": 1.23, "Sn2": 0.92}, "mean_basin_volumes_Å3": {"Sn": 23.5, "Se": 33.2, "Cl": 30.8}}, "structure": {"cell": {"a": 15.791, "b": 4.078, "c": 6.29, "beta": 100.82}, "sites": [["Sn", "2a", 0, 0, 0], ["Sn", "4i", 0.2529, 0, 0.7786], ["Se", "4i", 0.1521, 0, 0.3595], ["Cl", "4i", 0.4172, 0, 0.1945]], "relaxed_in": "r²SCAN+rVV10", "starting_structure": "a calculated one from the Alexandria database"}, "ground_state": {"method": "r²SCAN+rVV10", "program": "our DFT code", "energy_above_hull_meV_per_atom": 54, "magnetic_order": "none"}, "notes_on_the_results": {"notes": ["The remaining notes are on the crystal's structure and ground state.", "At its size, the gap in r²SCAN+rVV10 is typically 20 to 40% too narrow, by our tests, and can be under half the real one."]}, "run_times": {"this_property": ["Our DFT code, r²SCAN+rVV10 single point with Bader charges (7 atoms, 200 k-points): 28 s on 4 vCPUs (Intel Xeon)."]}}